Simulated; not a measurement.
{"formula": "Sr2Ca8Mg", "space_group": "P4/mmm", "property": "Bader charges", "method": {"name": "r²SCAN, with Bader's analysis of the density", "program": "our DFT code", "known_error": "In our tests on over 100 crystals, our DFT code's and VASP's mean charges of an element differed by 0.01 e in the median, and by about 0.3 e at most, in perchlorates, where our DFT code's match a calculation with all the electrons."}, "notes": ["Sites are numbered by element in the order of the structure's list, and are given only where an element's atoms differ by 0.05 e or more.", "A Bader charge is not an oxidation state: in a salt it's usually smaller, and in an alloy it also counts how the atoms share the space.", "Our own script averages the atoms' charges, and gives any maximum of the density on a bond between two like atoms of a non-metal or metalloid to those atoms.", "Electrons between the atoms, as in an electride, count as an atom's unless the density has a maximum there."], "caution": "The crystal's structure or ground state is in some doubt; see the notes after the results.", "structure": {"cell": {"a": 5.714, "c": 15.16}, "sites": [["Sr", "2g", 0, 0, 0.3097], ["Ca", "2e", 0, 0.5, 0.5], ["Ca", "2h", 0.5, 0.5, 0.3163], ["Ca", "4i", 0, 0.5, 0.1245], ["Mg", "1a", 0, 0, 0]], "relaxed_in": "r²SCAN", "starting_structure": "a calculated one from the Alexandria database"}, "values": {"mean_charges_e": {"Sr": 0.91, "Ca": 0.12, "Mg": -2.77}, "charges_of_unlike_sites_e": {"Ca1": -0.45, "Ca2": 0.01, "Ca3": 0.46}, "mean_basin_volumes_Å3": {"Sr": 31.9, "Ca": 43.6, "Mg": 82.2}}, "ground_state": {"method": "r²SCAN", "program": "our DFT code", "energy_above_hull_meV_per_atom": 83, "magnetic_order": "ferromagnetic", "kind_of_order_is_decided_in_this_method": false}, "notes_on_the_results": {"notes": ["The remaining notes are on the crystal's structure and ground state.", "The magnetic order is undecided, since a rougher run with opposed spins, which are slight within the atomic spheres, ended near or below parallel spins and wasn't followed up. DFT often gives a metal weak moments that the real one lacks, so this one's may not be real."]}, "run_times": {"this_property": ["Our DFT code, r²SCAN single point with Bader charges, 2 runs (11 atoms, 196 k-points, spin-polarised): 62 to 89 s each on 16 vCPUs (Intel Xeon)."]}}